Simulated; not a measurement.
{"formula": "SrO", "space_group": "Fm-3m", "property": "the elastic constants, and the bulk, shear and Young's moduli", "method": {"name": "small strains, starting from the crystal as relaxed in optB88-vdW", "program": "VASP 6.6.1", "run_in": "optB88-vdW", "as_run": ["VASP strained the relaxed crystal, in optB88-vdW."], "in_general": "The cell is strained slightly along each independent direction, its atoms are relaxed, and the elastic constants are read from the stresses, in the ground state's own method and magnetic order. The moduli are Hill's means for a dense polycrystal at 0 K. They say how a perfect crystal gives at first, and nothing of when it yields or breaks. Our DFT code, VASP or ABINIT gives the forces and stresses, and our own scripts fit the constants to them. Outside our DFT code they also relax the atoms, and they correct VASP's stress for its cutoff."}, "notes": ["VASP strained the relaxed crystal, in optB88-vdW."], "structure": {"cell": {"a": 5.165}, "sites": [["Sr", "4a", 0, 0, 0], ["O", "4b", 0.5, 0.5, 0.5]], "relaxed_in": "optB88-vdW", "starting_structure": "a measured one from the Crystallography Open Database"}, "values": {"bulk_modulus_in_GPa": 92, "shear_modulus_in_GPa": 59, "Young's_modulus_in_GPa": 146}, "notes_on_the_results": {"notes": ["Elastic constants in GPa (atoms relaxed under strains of about 1%): C₁₁ = 183, C₁₂ = 46.6, C₄₄ = 53.8.", "A polycrystal, by Hill's mean: bulk modulus 92.0 GPa, shear modulus 59.1 GPa, Young's modulus 146 GPa, Poisson's ratio 0.24."]}, "run_times": {"this_calculation": ["The learned potential PET-OMat, finite-difference Hessian to precondition DFT's relaxation, 2 runs (2 atoms): 1 s each on 4 vCPUs (AMD EPYC).", "VASP, optB88-vdW relaxation in a fixed cell for the elastic constants, 2 runs (2 atoms, 8×8×8 k-mesh, 1 step): 17 to 18 s each on 16 vCPUs (AMD EPYC).", "Together these used 9.5 vCPU-minutes."]}}